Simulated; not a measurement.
{"formula": "CaV4O8", "space_group": "Cm", "property": "magnetic ground state among collinear orders", "method": {"name": "r²SCAN+U (U = 1 eV on V)", "program": "dft", "known_error": "On oxides and halides with a U in our tests, it told rightly whether a magnet has a net moment or is an antiferromagnet in 158 of 184, missed measured ordered moments by 0.3 μB on average, and gave an order to 10 of 11 that really have none. Its competing phases and elements may have used one too. Put on one zero, their energies agreed within 0.13 meV per atom in nine of ten, but about one magnetic run in fifty ended in another state."}, "notes": ["The moments are spins alone, and a site's is that within a sphere whose radius is about 0.4 of its atom's shortest bond.", "A label such as V1 counts that element's sites, in the structure's order.", "In our tests on oxides, the gap in r²SCAN with a U missed measured ones by 0.5 eV on average, and was about as often too wide as too narrow."], "caution": "Some of these results are doubtful; see the notes after them.", "structure": {"cell": {"a": 13.372, "b": 3.05, "c": 9.627, "beta": 132.2}, "sites": [["Ca", "2a", 0, 0, 0], ["V", "2a", 0.0711, 0, 0.7315], ["V", "2a", 0.2614, 0, 0.4063], ["V", "2a", 0.576, 0, 0.421], ["V", "2a", 0.7708, 0, 0.0886], ["O", "2a", 0.2099, 0, 0.5372], ["O", "2a", 0.2714, 0, 0.9575], ["O", "2a", 0.2433, 0, 0.1955], ["O", "2a", 0.5843, 0, 0.6204], ["O", "2a", 0.5657, 0, 0.8818], ["O", "2a", 0.6105, 0, 0.247], ["O", "2a", 0.8758, 0, 0.529], ["O", "2a", 0.9507, 0, 0.282]], "relaxed_in": "r²SCAN+U (U = 1 eV on V)", "starting_structure": "a calculated one from the Materials Project"}, "values": {"magnetic_order": "antiferromagnetic", "kind_of_order_is_decided_in_this_method": false, "net_moment_μB_per_formula_unit": 0.0, "site_moments_μB": {"V1": [1.44, -1.44], "V2": [0.86, -0.86], "V3": [1.31, -1.31], "V4": [1.03, -1.03], "O1": [0.05, -0.05], "O3": [0.03, -0.03], "O4": [0.07, -0.07], "O8": [0.11, -0.11]}, "list_of_orders": [{"order": "parallel spins", "energy_meV_per_magnetic_atom": 0}, {"order": "the ground state's order (spins opposed in all of the V1–V4 pairs at 3.01 Å, none of the V2–V3 pairs at 3.01 Å and none of the V1–V2 pairs at 3.45 Å)", "energy_meV_per_magnetic_atom": 0.1}, {"order": "spins opposed in all of the V1–V4 pairs at 3.01 Å, all of the V2–V3 pairs at 3.01 Å and none of the V1–V2 pairs at 3.45 Å", "energy_meV_per_magnetic_atom": 5.6}]}, "ground_state": {"method": "r²SCAN+U", "program": "dft", "energy_above_hull_meV_per_atom": 99}, "notes_on_the_results": {"notes": ["The lowest orders lie so close that the rougher and the final runs rank them differently, so the kind of order isn't decided.", "By their coarse meshes of k-points, the list's energies can be several meV off.", "The crystal's relaxation moved far from the starting structure.", "Spins are opposed in all of the V1–V4 pairs at 2.99 Å and in none of the V2–V3 pairs at 2.99 Å. The spins form (001) layers 2.3 to 2.5 Å apart, three up and three down.", "This is the lowest state found from 36 collinear starts. The list's distances and energies, per V, are from rougher runs with fewer k-points, on the structure relaxed from parallel spins. With the two compared states relaxed and with the full k-points, this state lies 1.3 meV per V below parallel spins. The list leaves out further states, from +5.9 up.", "The electrons with a U may settle in several states, and this is the lowest that a search found in this cell."]}}